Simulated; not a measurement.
{"formula": "C13H15NO4Zn", "space_group": "P-1", "property": "relaxed structure and formation energy", "method": {"name": "r²SCAN+rVV10", "program": "dft", "known_error": "On molecular and organic crystals with hydrogen in our tests, none with a Hubbard U, it put 14 formation energies 0.1 eV per atom below their measured enthalpies, and made volumes 5% too small, on average. Its competing phases and elements may have used any of our builds. Put on one zero, their energies agreed within 0.13 meV per atom in nine of ten, but about one magnetic run in fifty ended in another state."}, "notes": ["The hull is built from a list of measured and predicted phases of these elements, in the same method. Most of those were relaxed by a learned potential and then loosely by DFT, which in a few left the potential's cell as it was.", "The formation energy leaves out zero-point energy, which matters with so much hydrogen.", "The cohesive energy is relative to free atoms, and not to free molecules.", "An organic compound can lie far above the hull and still keep, since its bonds change only over high barriers.", "The groups are judged by their atoms' distances, and leave out bonds to metals.", "A label such as H1 counts that element's sites, in the structure's order.", "The formation energy is relative to N₂ molecules, H₂ molecules, hcp Zn, graphite and O₂ molecules.", "Our list of phases has no other structure of this formula, so none was compared.", "In a crystal of molecules, the gap in r²SCAN+rVV10 was typically 35 to 45% narrower than by G₀W₀ in our tests."], "values": {"formation_energy_eV_per_atom": -0.346, "energy_above_hull_meV_per_atom": 136, "cohesive_energy_eV_per_atom": 4.85, "band_gap_eV": 2.41, "gap_is_direct": true, "least_direct_gap_eV": 2.41, "density_g_per_cm3": 1.74, "volume_Å3_per_atom": 8.81, "magnetic_order": "none", "covalent_groups_of_non_metals_per_formula_unit": {"C10H8NO": 1, "C2H3O2": 1, "CH4O": 1}, "dimensions_of_bonding": 0, "is_polar": false, "nearest_neighbours_Å": {"H–O": 1.01, "H–C": 1.08, "C–O": 1.25, "N–C": 1.33, "C–C": 1.37, "Zn–O": 1.96}, "neighbours": {"N": "2 C at 1.33 and 1.36 Å (120° apart) and 1 Zn at 2.10 Å", "H1, H2, H3, H4, H5, H6, H7, H8, H9, H10, H11, H13, H14 and H15": "1 C at 1.08 to 1.10 Å", "H12": "1 O at 1.01 Å, facing 1 O at 1.58 Å (O–H···O 167°)", "Zn": "4 O at 1.96 to 2.09 Å and 1 N at 2.10 Å", "C1, C3, C5, C10 and C11": "1 H at 1.08 to 1.09 Å and 2 C at 1.37 to 1.41 Å (C–C–C 119 to 122°)", "C2": "1 O at 1.31 Å and 2 C at 1.39 and 1.43 Å", "C4 and C7": "1 N at 1.33 to 1.36 Å and 2 C at 1.41 to 1.49 Å", "C6": "3 C (2 at 1.41 and 1 at 1.42 Å)", "C8": "2 O at 1.25 and 1.28 Å (123° apart) and 1 C at 1.51 Å", "C9 and C12": "3 H at 1.09 to 1.10 Å and 1 C at 1.49 to 1.51 Å", "C13": "3 H at 1.09 Å and 1 O at 1.43 Å", "O1": "1 C at 1.31 Å and 2 Zn at 2.01 and 2.09 Å", "O2": "1 C at 1.28 Å and 1 Zn at 1.96 Å (C–O–Zn 118°)", "O3": "1 H at 1.01 Å, 1 C at 1.43 Å and 1 Zn at 2.05 Å (C–O–Zn 123°)", "O4": "1 C at 1.25 Å"}, "shortest_distances_of_other_pairs_Å": {"Zn–Zn": 3.26}, "lowest_mixture_of_other_formulas": [{"formula": "C", "share_of_atoms": 0.338}, {"formula": "CH4", "space_group": "I-43m", "share_of_atoms": 0.221, "formation_energy_eV_per_atom": -0.258, "structure_is_from": "the Materials Project"}, {"formula": "NH3·H2O", "space_group": "Pbca", "share_of_atoms": 0.206, "formation_energy_eV_per_atom": -0.675}, {"formula": "H2O", "space_group": "R-3", "share_of_atoms": 0.176, "formation_energy_eV_per_atom": -1.067, "structure_is_from": "the Materials Project"}, {"formula": "ZnO", "space_group": "P6_3mc", "share_of_atoms": 0.059, "formation_energy_eV_per_atom": -1.665, "structure_is_from": "the Materials Project"}], "energy_above_that_mixture_meV_per_atom": 136}, "structure": {"cell": {"a": 6.985, "b": 9.431, "c": 9.577, "alpha": 72.69, "beta": 94.6, "gamma": 87.56}, "sites": [["N", "2i", 0.159, 0.0947, 0.1822], ["H", "2i", 0.0338, 0.6313, 0.4443], ["H", "2i", 0.1436, 0.5235, 0.2573], ["H", "2i", 0.1813, 0.418, 0.9379], ["H", "2i", 0.2569, 0.6848, 0.0257], ["H", "2i", 0.1227, 0.3783, 0.1216], ["H", "2i", 0.2777, 0.4567, 0.6586], ["H", "2i", 0.3194, 0.9446, 0.872], ["H", "2i", 0.3213, 0.2146, 0.8514], ["H", "2i", 0.288, 0.1431, 0.6514], ["H", "2i", 0.497, 0.2421, 0.6021], ["H", "2i", 0.3671, 0.3723, 0.0847], ["H", "2i", 0.4312, 0.2121, 0.3688], ["H", "2i", 0.4851, 0.5576, 0.6069], ["H", "2i", 0.5093, 0.948, 0.3936], ["H", "2i", 0.4585, 0.4739, 0.7925], ["Zn", "2i", 0.0618, 0.1389, 0.3675], ["C", "2i", 0.0862, 0.7024, 0.3455], ["C", "2i", 0.0886, 0.8539, 0.3275], ["C", "2i", 0.1495, 0.6423, 0.2381], ["C", "2i", 0.1582, 0.9467, 0.1967], ["C", "2i", 0.2135, 0.7307, 0.1106], ["C", "2i", 0.2181, 0.8855, 0.0877], ["C", "2i", 0.2171, 0.1875, 0.0621], ["C", "2i", 0.2749, 0.672, 0.6944], ["C", "2i", 0.2213, 0.3486, 0.0508], ["C", "2i", 0.276, 0.9866, 0.9597], ["C", "2i", 0.2763, 0.135, 0.948], ["C", "2i", 0.3786, 0.5313, 0.6864], ["C", "2i", 0.4053, 0.1578, 0.5816], ["O", "2i", 0.0281, 0.9187, 0.4213], ["O", "2i", 0.0932, 0.6702, 0.6999], ["O", "2i", 0.3213, 0.2046, 0.4323], ["O", "2i", 0.3677, 0.7821, 0.697]], "relaxed_in": "r²SCAN+rVV10", "before_relaxation": {"source": "a measured one from the Crystallography Open Database", "space_group": "P-1", "cell": {"a": 6.95, "b": 9.626, "c": 9.823, "alpha": 75.24, "beta": 89.69, "gamma": 86.6}, "sites": [["N", "2i", 0.1717, 0.0859, 0.1847], ["H", "2i", 0.0313, 0.6493, 0.4168], ["H", "2i", 0.1238, 0.5492, 0.2303], ["H", "2i", 0.1582, 0.3879, 0.9988], ["H", "2i", 0.2301, 0.6912, 0.0207], ["H", "2i", 0.2336, 0.3427, 0.1586], ["H", "2i", 0.2756, 0.4619, 0.7061], ["H", "2i", 0.3029, 0.9427, 0.8748], ["H", "2i", 0.3248, 0.1846, 0.8646], ["H", "2i", 0.335, 0.0787, 0.6356], ["H", "2i", 0.3832, 0.2441, 0.6079], ["H", "2i", 0.3838, 0.3552, 0.0326], ["H", "2i", 0.4089, 0.2231, 0.3695], ["H", "2i", 0.4136, 0.5512, 0.5892], ["H", "2i", 0.4574, 0.8715, 0.4214], ["H", "2i", 0.4678, 0.522, 0.7526], ["Zn", "2i", 0.0725, 0.1313, 0.3757], ["C", "2i", 0.0764, 0.7097, 0.332], ["C", "2i", 0.0872, 0.8551, 0.32], ["C", "2i", 0.1315, 0.6497, 0.2196], ["C", "2i", 0.1596, 0.9431, 0.1917], ["C", "2i", 0.1955, 0.7334, 0.0956], ["C", "2i", 0.2104, 0.8827, 0.0786], ["C", "2i", 0.2341, 0.173, 0.0687], ["C", "2i", 0.2504, 0.6793, 0.6896], ["C", "2i", 0.2542, 0.3281, 0.0643], ["C", "2i", 0.2707, 0.9776, 0.9547], ["C", "2i", 0.2834, 0.1205, 0.9485], ["C", "2i", 0.3616, 0.5415, 0.6839], ["C", "2i", 0.4045, 0.1565, 0.575], ["O", "2i", 0.0349, 0.9205, 0.4193], ["O", "2i", 0.0669, 0.6789, 0.684], ["O", "2i", 0.3356, 0.183, 0.434], ["O", "2i", 0.3381, 0.7863, 0.6983]]}}, "measured": ["Measured at 100 K: a = 6.950 Å, b = 9.626 Å, c = 9.823 Å, α = 75.24°, β = 89.69° and γ = 86.60° (Sattarzadeh et al., Acta Crystallographica E, 2009; COD 2221841). The relaxed volume is 5.6% smaller. In the measured cell, the relaxed fractional coordinates put the farthest atom 0.87 Å from its measured place."], "notes_on_the_results": {"notes": ["DFT reaches this structure both by itself and after a learned potential has taken the relaxation's first steps. No distortion of lower symmetry was looked for, except any that an order of spins or orbitals brings, so the crystal may be unstable against one.", "Its volume ends 6% smaller than in the measured structure from which it began. The calculation leaves out thermal and zero-point expansion.", "Through its 1 N and 4 O, Zn shares an edge with 1 Zn. That count leaves out C.", "The strongest bonds, judged by their lengths, form separate Zn₂C₂₆O₈N₂H₃₀ groups, and the shortest contact between those is H–O at 1.58 Å. Between atoms other than H it is O–O at 2.57 Å.", "No moments survive from a start with parallel spins.", "The band gap is direct, at the zone-boundary point k = (0, 0, 0.5). The conduction bands are as low at a point near k = (0.26, 0.02, −0.44), to within 0.01 eV. Here k is in the reciprocal axes of the conventional cell."]}, "run_times": {"relaxation_and_ground_state": ["The learned potential PET-MAD, first guess at the structure, which DFT may not use (68 atoms): 53 s on 4 vCPUs (AMD EPYC).", "r²SCAN+rVV10 single point, 2 runs (68 atoms, 18 k-points, spin-polarised): 13 to 26 s each on 16 vCPUs.", "r²SCAN+rVV10 relaxation, 5 runs (68 atoms): from 16 s (18 k-points, 2 steps) to 2.5 min (18 k-points, 29 steps) on 16 vCPUs, summing to 5.4 min.", "r²SCAN+rVV10 single point with band energies, 2 runs (68 atoms, 18 k-points): 24 s (bands at 39 k-points) and 32 s (bands at 77 k-points) on 16 vCPUs.", "Together these used 1.9 vCPU-hours."]}}